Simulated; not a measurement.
{"formula": "In5Ge", "space_group": "Cmmm", "property": "plasma frequency and Fermi velocity", "method": {"name": "r²SCAN", "program": "The DFT code and BoltzTraP2 26.3.1", "known_error": "In our tests on 28 metals, its plasma frequencies missed the measured ones by 13% in the median and were mostly too high, most of all in the magnets Fe and FeSn, at 1.7 and 2.6 times the measured."}, "notes": ["BoltzTraP2 interpolated the bands from 1573 irreducible k-points. The sums over the Fermi surface are at 300 K, without spin–orbit coupling. The plasma frequency is Drude's, unscreened. All electrons are taken to have one mean free path λ, which isn't calculated. Correlations that make electrons heavier are left out."], "values": {"plasma_frequency_eV": 7.89, "rms_fermi_velocity_1e5_m_per_s": 11.6, "resistivity_times_mean_free_path_1e-16_ohm_m2": 9.79, "lowest_plasma_frequency_eV": 5.83, "highest_plasma_frequency_eV": 9.03, "resistivity_times_mean_free_path_along_best_axis_1e-16_ohm_m2": 7.69, "resistivity_times_mean_free_path_along_worst_axis_1e-16_ohm_m2": 16.2}, "structure": {"cell": {"a": 4.587, "b": 16.835, "c": 3.958}, "sites": [["In", "2a", 0, 0, 0], ["In", "4i", 0, 0.3622, 0], ["In", "4j", 0, 0.1846, 0.5], ["Ge", "2c", 0.5, 0, 0.5]], "relaxed_in": "r²SCAN", "starting_structure": "a calculated one from the Alexandria database"}, "ground_state": {"method": "r²SCAN", "program": "dft", "energy_above_hull_meV_per_atom": 118, "magnetic_order": "none"}, "notes_on_the_results": {"notes": ["The plasma frequency is 9.03 eV along c, 8.44 along a and 5.83 along b, with a root mean square of 7.89. On their own k-mesh, these sums have 0.45 states per eV and atom at the Fermi level.", "The resistivity times λ is 7.69 × 10⁻¹⁶ Ω m² along c, 8.70 along a and 16.2 along b, with a harmonic mean of 9.79."]}, "run_times": {"this_property": ["r²SCAN single point with band energies (6 atoms, 270 k-points, bands at 88 k-points): 16 s on 4 vCPUs (AMD EPYC).", "r²SCAN single point with band energies, 6 runs (6 atoms, 270 k-points): from 8 s (bands at 238 k-points) to 17 s (bands at 1,573 k-points) on 16 vCPUs (AMD EPYC), summing to 69 s.", "BoltzTraP2, band interpolation and Boltzmann transport, 4 runs (6 atoms, 8 bands): from 14 s (88 irreducible k-points) to 23 s (1,573 irreducible k-points) on 4 vCPUs (Intel Xeon), summing to 65 s.", "Together these used 24 vCPU-minutes."]}}